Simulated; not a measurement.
{"formula": "Zr3CTe3", "space_group": "P2_1/m", "property": "electric field gradients and quadrupole couplings", "method": {"name": "r²SCAN", "program": "dft", "known_error": "In our tests on 74 crystals, 83 quadrupole couplings of various elements lay typically 10% from the measured ones, and within 25% four times in five, though small ones can be far off."}, "notes": ["The gradients are for atoms at rest. Vzz is the tensor's principal value of largest size. A coupling is the size of eQVzz/h, for the isotope's tabulated quadrupole moment Q (Stone, IAEA, INDC(NDS)-0833, 2021). A site's number counts its element's sites in the structure's order.", "Spin–orbit coupling is left out, which can move the gradients at and beside Te. In our tests it moved some heavy elements' by next to nothing, and Bi's in Bi₂Se₃ by over half."], "caution": "Some of these results are doubtful; see the notes after them.", "structure": {"cell": {"a": 8.034, "b": 3.695, "c": 11.058, "beta": 91.47}, "sites": [["Zr", "2e", 0.0897, 0.25, 0.3999], ["Zr", "2e", 0.1125, 0.25, 0.8217], ["Zr", "2e", 0.7009, 0.25, 0.3842], ["C", "2e", 0.1151, 0.25, 0.615], ["Te", "2e", 0.1466, 0.25, 0.1269], ["Te", "2e", 0.6186, 0.25, 0.632], ["Te", "2e", 0.6227, 0.25, 0.1287]], "relaxed_in": "r²SCAN", "starting_structure": "a calculated one from the Alexandria database"}, "values": {"sites": {"Zr1": {"Vzz_1e21_V_per_m2": -4.06, "asymmetry": 0.27, "Vzz_axis": "towards a neighbouring C", "isotope": "91Zr", "quadrupole_coupling_size_MHz": 17.3, "highest_NQR_line_MHz": 5.11}, "Zr2": {"Vzz_1e21_V_per_m2": 5.31, "asymmetry": 0.55, "Vzz_axis": "towards a neighbouring C", "isotope": "91Zr", "quadrupole_coupling_size_MHz": 22.6, "highest_NQR_line_MHz": 6.43}, "Zr3": {"Vzz_1e21_V_per_m2": -6.41, "asymmetry": 0.24, "Vzz_axis": "along c", "isotope": "91Zr", "quadrupole_coupling_size_MHz": 27.3, "highest_NQR_line_MHz": 8.09}, "C": {"Vzz_1e21_V_per_m2": -0.63, "asymmetry": 0.14}, "Te1": {"Vzz_1e21_V_per_m2": 13.2, "asymmetry": 0.97}, "Te2": {"Vzz_1e21_V_per_m2": -14.3, "asymmetry": 0.79}, "Te3": {"Vzz_1e21_V_per_m2": 6.56, "asymmetry": 0.61}}}, "ground_state": {"method": "r²SCAN", "program": "dft", "energy_above_hull_meV_per_atom": 40, "magnetic_order": "none"}, "notes_on_the_results": {"notes": ["At C, Te1, Te2 and Te3, a coarser mesh of k-points may change the gradient by up to a quarter, or by 0.04 × 10²¹ V/m² where it is small.", "Where the asymmetry is near 1, Vzz's sign and axis say little."]}, "run_times": {"this_property": ["r²SCAN single point with electric field gradients, 2 runs (14 atoms): 16 s (252 k-points) and 28 s (576 k-points) on 16 vCPUs (AMD EPYC)."]}}